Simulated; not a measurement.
{"formula": "ScTi2GaC", "space_group": "P4/mmm", "property": "Bader charges", "method": {"name": "r²SCAN, with Bader's analysis of the density", "program": "our DFT code", "known_error": "In our tests on over 100 crystals, our DFT code's and VASP's mean charges of an element differed by 0.01 e in the median, and by about 0.3 e at most, in perchlorates, where our DFT code's match a calculation with all the electrons."}, "notes": ["A Bader charge is not an oxidation state: in a salt it's usually smaller, and in an alloy it also counts how the atoms share the space.", "Our own script averages the atoms' charges, and gives any maximum of the density on a bond between two like atoms of a non-metal or metalloid to those atoms.", "Electrons between the atoms, as in an electride, count as an atom's unless the density has a maximum there."], "values": {"mean_charges_e": {"Sc": 1.52, "Ti": 1.31, "Ga": -1.8, "C": -2.34}, "mean_basin_volumes_Å3": {"Sc": 10.6, "Ti": 11.6, "Ga": 28.1, "C": 14.6}}, "structure": {"cell": {"a": 4.181, "c": 4.386}, "sites": [["Sc", "1a", 0, 0, 0], ["Ti", "2e", 0, 0.5, 0.5], ["Ga", "1c", 0.5, 0.5, 0], ["C", "1b", 0, 0, 0.5]], "relaxed_in": "r²SCAN", "starting_structure": "a calculated one from the Alexandria database"}, "ground_state": {"method": "r²SCAN", "program": "our DFT code", "energy_above_hull_meV_per_atom": 72, "magnetic_order": "none"}, "run_times": {"this_property": ["Our DFT code, r²SCAN single point with Bader charges (5 atoms, 1,134 k-points): 14 s on 4 vCPUs (AMD EPYC)."]}}